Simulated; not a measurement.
{"formula": "NaLiSO4", "space_group": "P31c", "property": "piezoelectric response", "method": {"name": "r²SCAN, from the Berry phases and stresses of strained cells, the Born charges and the vibrations at Γ, at 0 K", "program": "dft", "known_error": "In our tests of r²SCAN on three crystals like wurtzite, d₃₃ was 2 to 20% from the measured one, and a soft crystal's coefficients, or those whose electrons' and atoms' parts largely cancel, can be much further off."}, "notes": ["The coefficients are the independent ones of one domain, in Voigt's notation, with x along a and y in the plane of a and b. e is for a held strain, and d for a free crystal. Both change sign in the inverted crystal.", "The remaining notes are on the crystal's structure and ground state.", "The gap in r²SCAN is typically 20 to 30% too narrow, by our tests."], "values": {"largest_longitudinal_e_C_per_m2": 0.11, "largest_longitudinal_d_pC_per_N": 2.1, "largest_shear_d_pC_per_N": 4.3, "size_of_hydrostatic_d_pC_per_N": 1.1, "largest_longitudinal_g_mV_m_per_N": 40.3, "largest_thickness_coupling_k2_percent": 0.2, "largest_shear_thickness_coupling_k2_percent": 0.7, "largest_clamped_film_e31f_C_per_m2": 0.13, "largest_harvesting_figure_GPa": 0.3, "e_C_per_m2": {"e11": -0.09, "e15": 0.0, "e31": -0.03, "e33": -0.11}, "d_pC_per_N": {"d11": -2.1, "d15": -0.1, "d31": 0.0, "d33": -1.0}, "elastic_constants_GPa": {"C11": 67.7, "C12": 25.0, "C13": 30.4, "C33": 104, "C44": 28.2, "C15": -1.8}}, "measured": ["Measured: piezoelectric coefficient d31 0.01 pC/N.", "Measured: piezoelectric coefficient d33 0.3 pC/N."], "structure": {"cell": {"a": 7.597, "c": 9.835}, "sites": [["Na", "6c", 0.0263, 0.4813, 0], ["Li", "6c", 0.037, 0.791, 0.2287], ["S", "2a", 0, 0, 0.4885], ["S", "2b", "1/3", "2/3", 0.2947], ["S", "2b", "1/3", "2/3", 0.7261], ["O", "2a", 0, 0, 0.3351], ["O", "2b", "1/3", "2/3", 0.1448], ["O", "2b", "1/3", "2/3", 0.8762], ["O", "6c", 0.0983, 0.2119, 0.0383], ["O", "6c", 0.1593, 0.6831, 0.6748], ["O", "6c", 0.2293, 0.7742, 0.347]], "relaxed_in": "r²SCAN", "starting_structure": "a measured one from the Crystallography Open Database"}, "ground_state": {"method": "r²SCAN", "program": "dft", "energy_above_hull_meV_per_atom": 0, "magnetic_order": "none"}, "notes_on_the_results": {"notes": ["The longitudinal e is largest in size along c, at −0.11 C/m². Of that, +0.12 comes from the electrons with the atoms held, and −0.23 from the atoms' shifts, to which the vibration at 1058 cm⁻¹ (61% O and 38% S, by kinetic energy) gives −0.13.", "A plate's most nearly longitudinal thickness vibration has a coupling k² of up to 0.2%, with the plate's normal along (x, y, z) = (1.00, 0.00, 0.08). Along it, the static permittivity with the cell held is 5.9, and the stiffness against stretching is 67 GPa. A shear thickness vibration's k² is up to 0.7%, with the normal along the lattice's [1 −1 0]. Its motion is along (x, y, z) = (0.48, 0.84, 0.24), with an e of 0.09 C/m² in size and a stiffness at zero field of 20.9 GPa. The static permittivity along that normal is 5.9.", "In a film that its substrate holds in the plane, the transverse coefficient e₃₁,f, which is the charge on its faces for a stretch in the plane, is up to 0.13 C/m² in size, with the film's normal along (x, y, z) = (−0.99, 0.00, 0.13). With that normal, e₃₁,f is −0.13 C/m² for a stretch along (x, y, z) = (0.00, 1.00, 0.00), against −0.05 for one across that. Of the −0.13, +0.05 comes from the electrons with the atoms held, and −0.18 from the atoms' shifts. The harvesting figure e₃₁,f²/ε is up to 0.30 GPa, with the normal along (x, y, z) = (−0.99, 0.00, 0.11), where the film's relative permittivity is 5.9.", "In size, the largest longitudinal d is 2.1 pC/N, along a. The largest voltage coefficient g of a plate with electrodes on its faces, which is d over the free crystal's permittivity, both along its normal, is 40.3 mV m/N, along a. The largest shear coefficient of any cut is 4.3 pC/N in size, with the field along the lattice's [1 −1 0], and the shear in a plane that contains the field. The hydrostatic coefficient, which is the polarisation that an equal pressure on all sides gives, is 1.1 pC/N in size. For a field along the polar axis, in whichever sense gives the larger result, the least of the three principal strain coefficients is 0.0 pC/N. That is no further from zero than its error of 0.8 pC/N, so its sign isn't settled."]}, "run_times": {"this_property": ["r²SCAN DFPT Γ-point phonons, permittivity and Born charges with their ground state (42 atoms, 3×3×3 k-mesh, further k-points of its own for the field's response): 3.3 min on 16 vCPUs (Intel Xeon).", "r²SCAN single point with Berry-phase polarisation (42 atoms, 48 k-points): 23 s on 4 vCPUs (Intel Xeon).", "r²SCAN single point with Berry-phase polarisation, 4 runs (42 atoms, 48 k-points): 16 to 19 s each on 16 vCPUs (Intel Xeon), summing to 67 s.", "Together these used 72 vCPU-minutes."]}}